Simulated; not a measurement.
{"formula": "KNiScCl6", "space_group": "P312", "property": "effective masses", "method": {"name": "r²SCAN+U+rVV10 without spin–orbit coupling or phonons, as the bare bands' conductivity masses, averaged over each edge's carriers at 300 K", "program": "The DFT code and BoltzTraP2 26.3.1"}, "notes": ["A carrier's mass is the harmonic mean over directions.", "The distance to the next band is the least at one k-point, among the states within 0.1 eV of the edge.", "A density-of-states mass is that of one band with both spins which would hold as many carriers.", "The moments are held in their order, which a real crystal may have lost at 300 K. Another order, even of nearly the same energy, can halve or double a heavy mass.", "These masses can depend strongly on the U, and with the same U two codes differed by a quarter in one of our tests. Real carriers in such a crystal may hop as small polarons, which are left out.", "Coordinates of k are in the reciprocal axes of the conventional cell.", "The remaining notes are on the crystal's structure and ground state.", "In our tests on five chlorides and bromides, the gap in r²SCAN with a U was up to 1.5 eV too narrow.", "r²SCAN+U+rVV10 can choose the wrong magnetic order, or give one to a crystal that really has none."], "caution": "Some of these results are doubtful; see the notes after them.", "structure": {"cell": {"a": 6.343, "c": 6.8}, "sites": [["K", "1a", 0, 0, 0], ["Ni", "1d", "1/3", "2/3", 0.5], ["Sc", "1f", "2/3", "1/3", 0.5], ["Cl", "6l", 0.0085, 0.3721, 0.7058]], "relaxed_in": "r²SCAN+U+rVV10 (U = 2.4 eV on Ni)", "starting_structure": "a calculated one from the Alexandria database"}, "values": {"electron_mass_mₑ": 17, "electron_masses_by_direction_mₑ": {"in the ab plane": 16, "along c": 22}, "electron_density_of_states_mass_mₑ": 8.9, "effective_density_of_conduction_states_at_300_K_per_cm3": 6.7e+20, "conduction_bottom_at": "near k = (0.66, −0.33, 0.37)", "distance_to_the_next_conduction_band_of_its_spin_eV": 0.0, "distance_to_the_conduction_bottom_of_the_other_spin_eV": 0.62, "hole_mass_mₑ": 6.8, "hole_masses_by_direction_mₑ": {"in the ab plane": 4.8, "along c": 46}, "hole_density_of_states_mass_mₑ": 7.1, "effective_density_of_valence_states_at_300_K_per_cm3": 4.8e+20, "valence_top_at": "near k = (0, 0, 0.28)", "distance_to_the_next_valence_band_of_its_spin_eV": 0.0, "distance_to_the_valence_top_of_the_other_spin_eV": 0.25}, "ground_state": {"method": "r²SCAN+U+rVV10", "program": "dft", "energy_above_hull_meV_per_atom": 18, "magnetic_order": "ferromagnetic", "kind_of_order_is_decided_in_this_method": false}, "notes_on_the_results": {"notes": ["The remaining notes are on the crystal's structure and ground state.", "The magnetic order is undecided, since the lowest states are too close to rank with confidence."], "on_the_method": {"known_error": "We have no test on magnets or on bands as narrow as its electrons' and holes', whose masses depend strongly on the functional and the U, and whose real carriers often hop as small polarons."}}, "run_times": {"this_property": ["r²SCAN+U+rVV10 single point with band energies, 5 runs (9 atoms, 192 k-points, spin-polarised): from 7 s (bands at 11 k-points) to 45 s (bands at 320 k-points) on 16 vCPUs, summing to 2.7 min.", "r²SCAN+U+rVV10 single point with band energies (9 atoms, 192 k-points, bands at 2 k-points, spin-polarised): 34 s on 4 vCPUs (Intel Xeon).", "BoltzTraP2, band interpolation and Boltzmann transport (9 atoms, 9 bands, 241 irreducible k-points): 6 s on 4 vCPUs (Intel Xeon).", "Together these used 46 vCPU-minutes."]}}